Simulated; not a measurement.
{"formula": "BP", "space_group": "R-3m", "property": "effective masses", "method": {"name": "r²SCAN without spin–orbit coupling or phonons, as the bare bands' conductivity masses, averaged over each edge's carriers at 300 K", "program": "The DFT code and BoltzTraP2 26.3.1", "known_error": "In our tests against HSE06 with spin–orbit coupling, r²SCAN's mean masses were 8% off for the electrons of 12 semiconductors and 13% off for the holes of nine, which were mostly too light."}, "notes": ["A carrier's mass is the harmonic mean over directions.", "The distance to the next band is the least at one k-point, among the states within 0.1 eV of the edge.", "Coordinates of k are in the reciprocal axes of the conventional cell."], "structure": {"cell": {"a": 3.213, "c": 15.731}, "sites": [["B", "6c", 0, 0, 0.0564], ["P", "6c", 0, 0, 0.43]], "relaxed_in": "r²SCAN", "starting_structure": "a calculated one from the Alexandria database"}, "values": {"electron_mass_mₑ": 0.34, "electron_masses_by_direction_mₑ": {"in the ab plane": 0.42, "along c": 0.25}, "electron_density_of_states_mass_mₑ": 1.7, "effective_density_of_conduction_states_at_300_K_per_cm3": 5.8e+19, "conduction_bottom_at": "near k = (0, 0.44, 1.22)", "distance_to_the_next_conduction_band_eV": 0.29, "hole_mass_mₑ": 0.28, "hole_masses_by_direction_mₑ": {"in the ab plane": 0.93, "along c": 0.12}, "hole_density_of_states_mass_mₑ": 0.42, "effective_density_of_valence_states_at_300_K_per_cm3": 6.9e+18, "valence_top_at": "Γ", "distance_to_the_next_valence_band_eV": 0.25}, "measured": ["Measured on BP (zincblende, F-43m): electron mass 0.67 m_e (300 K)."], "ground_state": {"method": "r²SCAN", "program": "dft", "energy_above_hull_meV_per_atom": 107, "magnetic_order": "none"}, "notes_on_the_results": {"notes": ["The remaining notes are on the crystal's structure and ground state.", "The crystal lies 107 meV per atom above another structure of this formula, a measured one (COD 9008835) in space group F-43m.", "At its size, the gap in r²SCAN is typically 20 to 40% too narrow, by our tests, and can be under half the real one."]}, "run_times": {"this_property": ["r²SCAN single point with band energies, 6 runs (4 atoms, 500 k-points): from 5 s (bands at 132 k-points) to 9 s (bands at 320 k-points) on 4 vCPUs (AMD EPYC), summing to 41 s.", "BoltzTraP2, band interpolation and Boltzmann transport (4 atoms, 5 bands, 622 irreducible k-points): 15 s on 4 vCPUs (AMD EPYC).", "Together these used 3.7 vCPU-minutes."]}}